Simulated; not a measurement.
{"formula": "WMoB2", "space_group": "I4_1md", "property": "electric field gradients and quadrupole couplings", "method": {"name": "r²SCAN", "program": "dft", "known_error": "In our tests on 74 crystals, 83 quadrupole couplings of various elements lay typically 10% from the measured ones, and within 25% four times in five, though small ones can be far off."}, "notes": ["The gradients are for atoms at rest. Vzz is the tensor's principal value of largest size. A coupling is the size of eQVzz/h, for the isotope's tabulated quadrupole moment Q (Stone, IAEA, INDC(NDS)-0833, 2021). A site's number counts its element's sites in the structure's order.", "Spin–orbit coupling is left out, which can move the gradients at and beside W. In our tests it moved some heavy elements' by next to nothing, and Bi's in Bi₂Se₃ by over half.", "We haven't compared a gradient at W with measurement, so the known error doesn't cover it."], "caution": "Some of these results are doubtful; see the notes after them.", "values": {"sites": {"W": {"Vzz_1e21_V_per_m2": -2.88, "asymmetry": 0.74}, "Mo": {"Vzz_1e21_V_per_m2": -1.38, "asymmetry": 0.67, "isotope": "95Mo", "quadrupole_coupling_size_MHz": 0.736, "highest_NQR_line_MHz": 0.206}, "B1": {"Vzz_1e21_V_per_m2": -0.32, "asymmetry": 0.24, "Vzz_axis": "at right angles to c", "isotope": "11B", "quadrupole_coupling_size_MHz": 0.315, "highest_NQR_line_MHz": 0.159}, "B2": {"Vzz_1e21_V_per_m2": -0.32, "asymmetry": 0.25, "Vzz_axis": "at right angles to c", "isotope": "11B", "quadrupole_coupling_size_MHz": 0.314, "highest_NQR_line_MHz": 0.158}}}, "structure": {"cell": {"a": 3.122, "c": 16.929}, "sites": [["W", "4a", 0, 0, 0], ["Mo", "4a", 0, 0, 0.3938], ["B", "4a", 0, 0, 0.5407], ["B", "4a", 0, 0, 0.8523]], "relaxed_in": "r²SCAN", "starting_structure": "a calculated one from the Open Quantum Materials Database"}, "ground_state": {"method": "r²SCAN", "program": "dft", "energy_above_hull_meV_per_atom": 0, "magnetic_order": "none"}, "notes_on_the_results": {"notes": ["By Löwdin's projections, B1's p orbital along the axis of Vzz holds 0.93 electrons, and the two across it 0.86 each on average; B2's p orbital along the axis of Vzz holds 0.91 electrons, and the two across it 0.85 each on average. These counts move charge from anions to cations, so they compare only between sites with like neighbours, and to about 0.03 electron. In our tests an imbalance of under 0.2 electron followed the gradient poorly.", "At W and Mo, a coarser mesh of k-points may change the gradient by up to a quarter, or by 0.04 × 10²¹ V/m² where it is small."]}, "run_times": {"this_property": ["r²SCAN single point with electric field gradients (8 atoms, 5,400 k-points): 17 s on 16 vCPUs (AMD EPYC).", "r²SCAN single point with electric field gradients (8 atoms, 2,304 k-points): 17 s on 4 vCPUs (AMD EPYC).", "r²SCAN single point (8 atoms, 1,024 k-points): 19 s on 4 vCPUs (AMD EPYC).", "Together these used 6.9 vCPU-minutes."]}}